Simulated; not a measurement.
{"material": "amorphous SiO₂/largely crystalline HfO₂ with an oxide layer of 50% Al and 50% Ge", "family": "dipole layers between amorphous silica and largely crystalline hafnia", "design": {"dopant": "Ge", "codopant": "Al", "share": 50}, "added_cations_1e14_per_cm2": {"Al": 3.63, "Ge": 3.63}, "method": "Learned potentials made this structure. NEP89 quenched the two films, and PET-MAD relaxed them, and then, with every mass set to 25 u, melted the middle of the stack at 5000 K, held it at 3200 K for 4.5 ps, cooled it to 1400 K in 9 ps and then to 100 K, and relaxed it. r²SCAN at 500 eV (PAW, Γ point, dipole correction) then relaxed it for up to 12 steps, towards 0.12 eV/Å. Atoms tagged 0 stayed where the potentials put them, and those tagged 2 moved as one body. The undoped stacks' and crystalline oxides' values were calculated beforehand in the DFT code, with the same PAW files. A threshold shift is the vacuum step of a blank, which is the same stack with a layer of HfO₂, less this stack's.", "check_against_measurements": "This method missed its check: for six elements, differences between mean shifts were 0.32 V off, where 0.25 was allowed and predicting no change gives 0.44. That supports a large change's direction, and not its size. The other quantities are unchecked. Measured with Al alone, in other stacks: +40 mV for each 10¹⁴/cm² (Suarez-Segovia et al., IEEE Electron Device Letters), and +0.12 V for 0.56 nm of its oxide (Zheng et al., IEEE Transactions on Electron Devices, 2022). No measured shift was compared for Ge.", "limits": "There is no silicon channel, gate metal or fixed charge, and the layer was put at the interface by hand. The potentials have no explicit long-range electrostatics. PET-MAD's energies favour large dipoles more than r²SCAN's do, so it probably exaggerates differences between layers. The slab's free faces can set its gap. The melt's height is fixed by an assumed volume for each oxide, which the added thickness mostly repeats.", "note": "This is one small glass. Its step scatters from glass to glass by 0.6 to 1.2 V, depending on the layer, so only the mean of many is a prediction. A state's shares are as the DFT code divides it among the atoms, and another division would give other shares.", "zero_of_the_shifts": "The blank only adds HfO₂ to HfO₂, which should shift nothing, yet its vacuum step lies 0.26 ± 0.05 V from that of the stack with no layer, for an unknown cause. So the zero of these shifts is unsure by about that much, and those from the blank were mostly more negative than the measured ones.", "threshold_shift_of_all_cells_V": {"mean": 0.237, "standard_error": 0.084, "cells": 124, "mean_from_the_stack_with_no_layer": 0.502}, "r2SCAN": {"vacuum_step_hafnia_less_silica_eV": -1.481, "slab_gap_eV": 4.04, "highest_filled_state_shares": {"O": 0.95, "Si": 0.0, "Hf": 0.05, "Ge": 0.0, "Al": 0.0}, "lowest_empty_state_shares": {"O": 0.42, "Si": 0.0, "Hf": 0.53, "Ge": 0.04, "Al": 0.01}, "threshold_shift_V": 0.426, "largest_force_left_eV_per_angstrom": 0.312, "dopants": {"Al": {"effective_coordination_number": 4.21, "oxygen_bond_angstrom": 1.792, "share_of_its_oxygens_on_Si": 0.24, "share_of_its_oxygens_on_Hf": 0.71}, "Ge": {"effective_coordination_number": 3.93, "oxygen_bond_angstrom": 1.751, "share_of_its_oxygens_on_Si": 0.31, "share_of_its_oxygens_on_Hf": 0.5}}, "Si_O_Si_bridges": 43, "oxygens_on_one_Si": 10, "O_O_bonds": 0}, "structure_from_the_learned_potentials": {"cell_angstrom": [10.5, 10.5, 29.0], "elements": "O Si O O O Si Si Si Si O O Si O O Si O O Si O O O Si O O O O O Si Si Si O O O O O Si O Si O Si O O O Si Si O O O Si Si O O Si O Si O O O O O O Si O O Si O O O O O O Si Hf O O Hf O Hf O Hf O O Hf O Hf O O O O O Hf Hf Hf O O Hf O O O Hf O Hf O Hf O O O O Hf Hf Hf Hf O Hf O O O Hf O O O O O Hf O Hf O O O O Hf O O O O Hf O O O O O Hf O O Ge O O O O Al O O Al O O Ge Al Ge O O O O O Al O Ge", "tags": "0001011010000111101011011110001101000101110000011001111010000110010101112222112111222211111122212211222211112211122221122121221111122111212222111111111111111111111111", "positions_angstrom": [[9.705, 2.914, 5.35], [5.353, 4.503, 6.76], [2.316, 9.972, 5.874], [6.489, 3.615, 10.628], [0.91, 6.389, 7.69], [9.419, 6.219, 11.984], [5.229, 0.647, 12.946], [0.956, 6.766, 6.091], [1.628, 7.242, 11.677], [6.154, 0.969, 7.956], [7.594, 1.298, 5.788], [10.492, 2.656, 8.5], [0.578, 3.699, 7.404], [7.469, 8.668, 10.3], [8.438, 6.04, 14.782], [1.56, 7.313, 10.057], [2.262, 10.135, 10.216], [9.18, 1.547, 6.126], [5.246, 9.781, 9.902], [6.654, 5.392, 6.381], [1.51, 3.297, 11.55], [2.466, 10.046, 11.827], [1.204, 1.643, 8.878], [1.202, 0.28, 12.533], [8.366, 6.334, 13.205], [5.294, 2.274, 12.856], [9.896, 4.682, 12.09], [7.882, 5.614, 7.387], [3.874, 9.891, 6.411], [2.011, 6.292, 8.876], [0.124, 7.258, 12.286], [6.318, 6.27, 9.977], [5.508, 2.968, 6.244], [2.463, 8.481, 12.264], [10.183, 0.298, 5.777], [0.75, 9.684, 6.34], [4.953, 0.424, 5.708], [7.644, 7.194, 9.683], [9.308, 1.839, 7.725], [2.496, 4.51, 11.146], [10.217, 0.023, 10.372], [4.016, 4.134, 11.36], [0.666, 5.363, 5.268], [6.073, 1.426, 6.39], [3.725, 6.947, 6.573], [9.153, 5.271, 6.542], [5.13, 4.514, 8.382], [2.187, 4.855, 9.58], [10.391, 3.335, 11.387], [10.303, 4.247, 6.083], [4.221, 5.457, 6.116], [9.961, 3.365, 9.834], [0.995, 0.082, 9.318], [9.18, 10.133, 12.864], [6.331, 4.72, 9.47], [3.804, 10.355, 7.975], [9.772, 2.034, 12.1], [2.442, 7.147, 5.637], [4.506, 8.368, 6.336], [0.769, 9.697, 7.973], [0.193, 8.203, 5.874], [6.219, 9.331, 11.123], [7.771, 0.286, 18.501], [7.91, 7.113, 8.037], [4.909, 0.551, 8.925], [0.76, 6.666, 17.419], [7.689, 4.542, 8.608], [4.471, 1.802, 9.867], [3.37, 6.848, 8.17], [3.807, 0.267, 12.262], [8.867, 6.51, 10.506], [10.204, 0.475, 11.948], [0.894, 6.55, 23.294], [0.886, 2.548, 21.726], [0.894, 5.073, 21.91], [4.392, 1.296, 23.306], [9.438, 3.519, 20.127], [7.594, 2.89, 16.164], [2.644, 5.4, 23.726], [0.697, 2.771, 19.53], [0.92, 1.407, 17.185], [0.578, 9.382, 17.88], [6.142, 3.959, 22.2], [6.144, 0.148, 23.732], [0.89, 1.293, 23.305], [7.89, 10.327, 21.911], [8.638, 1.075, 15.507], [3.017, 6.457, 19.796], [10.101, 9.543, 15.652], [7.534, 8.88, 14.705], [5.365, 6.015, 16.338], [3.862, 2.387, 19.392], [7.892, 6.549, 23.296], [4.389, 7.797, 21.718], [0.892, 10.328, 21.904], [0.135, 5.032, 16.389], [2.641, 2.59, 23.68], [7.887, 2.55, 21.72], [10.006, 1.062, 19.424], [5.785, 0.311, 17.89], [6.145, 7.839, 23.674], [7.891, 1.298, 23.304], [4.393, 10.324, 21.917], [2.642, 3.958, 22.204], [2.171, 1.293, 19.733], [4.78, 9.03, 17.755], [2.503, 3.828, 20.04], [9.71, 6.764, 15.53], [6.142, 9.211, 22.202], [9.641, 9.214, 22.19], [4.348, 7.886, 19.527], [2.403, 5.48, 18.299], [8.704, 2.546, 17.705], [4.393, 6.544, 23.301], [2.636, 7.842, 23.671], [9.634, 2.594, 23.682], [7.888, 7.799, 21.711], [1.016, 10.016, 19.651], [2.786, 9.153, 20.025], [9.643, 5.404, 23.724], [4.391, 5.073, 21.911], [6.538, 3.869, 19.923], [9.642, 7.845, 23.661], [9.586, 0.35, 17.318], [4.389, 2.546, 21.721], [2.641, 9.21, 22.196], [2.63, 9.711, 16.009], [8.254, 6.258, 19.191], [0.675, 4.229, 18.144], [6.176, 8.875, 20.004], [8.057, 8.23, 19.443], [9.643, 0.15, 23.722], [6.142, 5.398, 23.724], [9.714, 9.066, 20.147], [3.618, 3.812, 17.779], [7.951, 2.105, 19.648], [2.638, 0.148, 23.725], [4.71, 4.528, 15.349], [7.892, 5.077, 21.908], [0.894, 7.799, 21.707], [6.139, 2.59, 23.675], [9.64, 3.961, 22.205], [6.143, 1.673, 16.532], [2.277, 5.82, 12.074], [2.498, 0.857, 16.53], [1.878, 4.645, 15.762], [6.463, 0.263, 11.902], [8.712, 8.587, 17.604], [6.819, 4.495, 17.252], [3.752, 8.464, 16.392], [5.613, 6.386, 18.545], [3.012, 2.04, 15.404], [10.24, 8.076, 16.8], [8.865, 4.451, 15.24], [5.75, 8.374, 12.343], [5.072, 2.789, 11.192], [3.343, 3.644, 15.931], [6.909, 5.22, 18.879], [7.033, 6.374, 15.399], [3.481, 6.83, 17.124], [5.774, 1.516, 19.489], [5.362, 10.39, 14.333], [3.795, 1.049, 17.828], [5.902, 8.709, 14.077], [4.878, 7.788, 15.219], [8.791, 10.009, 14.548]]}, "structure_after_r2SCAN": {"cell_angstrom": [10.5, 10.5, 29.0], "elements": "O Si O O O Si Si Si Si O O Si O O Si O O Si O O O Si O O O O O Si Si Si O O O O O Si O Si O Si O O O Si Si O O O Si Si O O Si O Si O O O O O O Si O O Si O O O O O O Si Hf O O Hf O Hf O Hf O O Hf O Hf O O O O O Hf Hf Hf O O Hf O O O Hf O Hf O Hf O O O O Hf Hf Hf Hf O Hf O O O Hf O O O O O Hf O Hf O O O O Hf O O O O Hf O O O O O Hf O O Ge O O O O Al O O Al O O Ge Al Ge O O O O O Al O Ge", "tags": "0001011010000111101011011110001101000101110000011001111010000110010101112222112111222211111122212211222211112211122221122121221111122111212222111111111111111111111111", "positions_angstrom": [[9.705, 2.914, 5.35], [5.353, 4.503, 6.76], [2.316, 9.972, 5.874], [6.443, 3.559, 10.657], [0.91, 6.389, 7.69], [9.342, 6.192, 11.837], [5.051, 0.474, 13.072], [0.956, 6.766, 6.091], [1.556, 7.202, 11.688], [6.154, 0.969, 7.956], [7.594, 1.298, 5.788], [10.492, 2.656, 8.5], [0.578, 3.699, 7.404], [7.386, 8.556, 10.405], [7.635, 6.033, 14.233], [1.523, 7.288, 10.068], [2.207, 10.121, 10.239], [9.18, 1.547, 6.126], [5.261, 9.783, 9.859], [6.654, 5.392, 6.381], [1.434, 3.304, 11.571], [2.314, 10.024, 11.855], [1.204, 1.643, 8.878], [1.0, 0.219, 12.49], [8.008, 6.365, 12.719], [5.34, 2.11, 12.938], [9.772, 4.658, 12.077], [7.882, 5.614, 7.387], [3.874, 9.891, 6.411], [2.011, 6.292, 8.876], [0.046, 7.171, 12.3], [6.367, 6.194, 10.025], [5.508, 2.968, 6.244], [2.326, 8.469, 12.3], [10.183, 0.298, 5.777], [0.75, 9.684, 6.34], [4.953, 0.424, 5.708], [7.653, 7.153, 9.671], [9.308, 1.839, 7.725], [2.473, 4.48, 11.173], [10.146, 0.068, 10.236], [3.958, 4.01, 11.481], [0.666, 5.363, 5.268], [6.073, 1.426, 6.39], [3.725, 6.947, 6.573], [9.153, 5.271, 6.542], [5.13, 4.514, 8.382], [2.227, 4.856, 9.6], [10.324, 3.326, 11.385], [10.303, 4.247, 6.083], [4.221, 5.457, 6.116], [9.946, 3.374, 9.819], [0.985, 0.088, 9.292], [8.931, 10.034, 12.46], [6.332, 4.666, 9.48], [3.804, 10.355, 7.975], [9.666, 2.017, 12.054], [2.442, 7.147, 5.637], [4.506, 8.368, 6.336], [0.769, 9.697, 7.973], [0.193, 8.203, 5.874], [6.047, 9.17, 11.111], [6.888, 0.268, 17.742], [7.91, 7.113, 8.037], [4.909, 0.551, 8.925], [-0.029, 6.528, 16.926], [7.689, 4.542, 8.608], [4.47, 1.757, 9.924], [3.37, 6.848, 8.17], [3.627, 0.297, 12.336], [9.003, 6.506, 10.302], [10.055, 0.459, 11.808], [0.1, 6.323, 22.707], [0.092, 2.321, 21.139], [0.1, 4.846, 21.323], [3.598, 1.069, 22.719], [8.639, 3.325, 19.552], [6.868, 2.775, 15.426], [1.85, 5.173, 23.139], [-0.108, 2.588, 18.956], [0.087, 1.29, 16.593], [-0.15, 9.23, 17.351], [5.348, 3.732, 21.613], [5.35, -0.079, 23.145], [0.097, 1.066, 22.719], [7.096, 10.1, 21.325], [7.843, 0.902, 14.926], [2.294, 6.266, 19.251], [9.445, 9.42, 15.172], [7.136, 8.559, 14.125], [4.504, 5.848, 15.735], [3.053, 2.216, 18.725], [7.099, 6.322, 22.71], [3.595, 7.57, 21.131], [0.098, 10.101, 21.317], [-0.783, 4.898, 15.955], [1.847, 2.363, 23.093], [7.094, 2.323, 21.133], [9.174, 0.886, 18.804], [4.959, 0.286, 16.996], [5.351, 7.612, 23.087], [7.098, 1.071, 22.717], [3.599, 10.097, 21.33], [1.848, 3.731, 21.617], [1.375, 1.106, 19.103], [3.977, 8.964, 17.192], [1.712, 3.632, 19.455], [8.759, 6.65, 15.237], [5.348, 8.984, 21.615], [8.847, 8.987, 21.603], [3.563, 7.742, 18.918], [1.586, 5.339, 17.772], [7.894, 2.532, 17.064], [3.599, 6.317, 22.714], [1.842, 7.615, 23.084], [8.841, 2.367, 23.095], [7.094, 7.572, 21.124], [0.229, 9.854, 19.109], [1.985, 8.961, 19.451], [8.849, 5.178, 23.137], [3.598, 4.846, 21.324], [5.791, 3.716, 19.232], [8.849, 7.618, 23.074], [8.788, 0.192, 16.777], [3.595, 2.319, 21.134], [1.847, 8.983, 21.609], [1.86, 9.599, 15.376], [7.525, 6.063, 18.509], [-0.142, 4.106, 17.662], [5.402, 8.626, 19.455], [7.262, 8.004, 18.892], [8.85, -0.077, 23.135], [5.349, 5.171, 23.138], [8.906, 8.88, 19.569], [2.776, 3.701, 17.147], [7.111, 1.984, 18.986], [1.844, -0.079, 23.138], [3.72, 4.487, 14.703], [7.098, 4.85, 21.322], [0.101, 7.572, 21.12], [5.345, 2.364, 23.088], [8.846, 3.734, 21.618], [5.258, 1.862, 15.849], [2.258, 5.803, 12.08], [1.628, 0.741, 15.875], [0.914, 4.505, 15.226], [6.299, -0.019, 12.102], [7.945, 8.55, 17.102], [6.047, 4.484, 16.502], [2.94, 8.355, 15.869], [4.859, 6.253, 17.931], [2.114, 1.945, 14.749], [9.476, 7.955, 16.331], [8.005, 4.419, 14.621], [5.255, 8.174, 12.086], [5.054, 2.711, 11.273], [2.411, 3.544, 15.321], [6.146, 5.067, 18.181], [6.087, 6.34, 14.482], [2.682, 6.723, 16.624], [4.935, 1.381, 18.736], [5.052, 10.097, 14.426], [2.964, 0.966, 17.116], [5.438, 8.24, 13.833], [4.062, 7.635, 14.747], [8.203, 9.862, 14.002]]}, "run_times": ["melt and quench of 2 cells with the learned potential PET-MAD, 64 runs (166 atoms): 2,075 to 5,449 s each on 4 vCPUs (AMD EPYC, Intel Xeon).", "r²SCAN relaxation, 128 runs (166 atoms): 101 to 726 s each on 16 vCPUs (AMD EPYC, Intel Xeon).", "HSE06 single point, 4 runs (166 atoms): 355 to 490 s each on 16 vCPUs (AMD EPYC)."]}